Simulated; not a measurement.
{"property": "capture of carriers at a defect's level", "host": "4H-SiC", "formula": "SiC", "space_group": "P6_3mc", "defect": "Ni on a site of Si", "symbol": "Ni_Si", "level": "(+1/0)", "lies_on": "the hexagonal site of Si", "series": ["Capture at the levels of Ni_Si in 4H-SiC", "Capture at the (+1/0) level of Ni_Si in 4H-SiC, alone and with a neighbouring defect", "Capture at the (+1/0) level of defects on a site of Si in 4H-SiC", "Capture at the (+1/0) level of Ni on a group-IV site, in several hosts"], "method": "Every value is calculated by DFT, and not measured, in our plane-wave PAW DFT code. Each is under its method's name: the screened hybrid HSE06; DD-r²SCAN, which is r²SCAN with a share of 1/ε∞ = 0.151 of unscreened exact exchange; the middle-range hybrid HISS; or plain r²SCAN, whose gap is too narrow. The cell has 160 sites, on r²SCAN's lattice, with a shifted 2×2×2 k-mesh and smooth cutoffs centred on 390 eV (HSE06 and HISS) and 480 eV (DD-r²SCAN and r²SCAN). Each charge's start came from a search of many sites, shapes and spins in r²SCAN and HSE06. HSE06 relaxed those starts. To find two states that a downhill path joins, one charge's structure is then given the other charge and relaxed. Each method relaxed both states at those spins, and followed each along the line through the minima, with closed shells kept unpolarised. Lower electronic states were searched for at both minima's structures, and not at the other points. The points take a looser SCF tolerance than the default, which moved a test's energy by under 0.2 meV. Where the carrier leaves its orbital on the defect, the difference of the two curves is extended as a straight line. Levels have Kumagai and Oba's correction (Phys. Rev. B 89, 195205), and count from that method's own band edges. The ions beyond the cell are added, as a second vibration that a point charge displaces, to the relaxation energies, Huang–Rhys factors, light, barriers and cross-sections. Cross-sections follow Alkauskas, Yan and Van de Walle (Phys. Rev. B 90, 075202), on each method's anharmonic curves. All take HSE06's electron–phonon coupling with the bands within 26 meV of the edge, uncorrected for the cell's charge, and a point charge's Sommerfeld factor at HSE06's harmonic mean mass. That analysis is by our own code. There is no spin–orbit coupling, dispersion term, vibrational entropy or narrowing of the gap by vibrations.", "lab_check": {"result": "This kind missed most of the marks that were set before it was compared with measurements. Only its levels passed. The figures are HSE06's, mostly for Si, Ge and GaN, and no gate oxide or silicon nitride was checked.", "levels": "Passed in HSE06 and DD-r²SCAN, and missed in the other two. 55 of 57 were found, and missed by 0.13 eV on average (10% of the gap), and by up to 0.67. DD-r²SCAN's missed by 0.13, HISS's by 0.18 and r²SCAN's by 0.28. Differences within a host missed by 0.14 eV, which is 90% of their mean size, though those over 0.2 eV had the right sign in 93% of pairs. The only three in oxides (Ga₂O₃ and ZnO) were all about 0.4 eV too shallow (34 to 71% of their depth). HSE06's gaps of GaN and AlN are 8% too narrow, and the other hybrids' 5 to 16% too wide. Oxides' gaps may be further off.", "relaxation_energies": "Missed. 20 were too large by 0.17 eV on average (53% of the measured mean), as an offset and not a factor, and the other hybrids' were larger still. In GaN about 0.07 eV of that comes from how the measured ones are defined. Changes within a host were good to 28%, and those over 0.1 eV had the right sign in 96% of pairs. Ten phonon energies were 37% too low, largely as they leave out the ions beyond the cell.", "light": "Missed. All 16 energies were too low, by 0.45 eV on average (17%; DD-r²SCAN's missed by 12% and HISS's by 11%) and by up to 1.3 in ZnO, though changes over 0.2 eV within a host all had the right sign. Ten widths in GaN were within 11% on average, but their order was unreliable.", "cross_sections": "Missed badly. 30 of 44 got a value. The 16 that release under three times their relaxation energy were off by a median factor of 10, and by up to 10⁵. The other 14 were off by a median factor of about 6,000, and by up to 10¹⁰ or more, nearly all too low, as were all 7 at attractive centres.", "barriers": "Missed. The cross-sections' own had a value for only 11, which missed by 0.02 eV on average, or as much as their size. Of the 16 classical barriers on the curves, 8 were under 0.1 eV, and the rest were 0.12 to 2.3 eV. So a high barrier or a small cross-section here doesn't show that the real capture is slow."}, "known_error": "A random sample, of 69 levels of 25 defects, was repeated in HSE06 in a cell about twice as large, at one k-point. In gaps over 2 eV the levels moved by 0.3% of the gap on average, the relaxation energies by 1.5% of their mean and the barriers by 5% of theirs. In narrower gaps those were 1.3%, 7% and 27%, the last mostly in a few cases. Cross-sections typically moved under twofold, but at worst by over 10⁵ (in Ge). By the later, fuller set of those repeats, about one in nine distances between the minima, and one in seven Huang–Rhys factors, moved by 10% or more. Searching 26 crossings in all coordinates changed their barriers by about 20% of their mean, and lowered 5 by over 0.1 eV. In a small cell, VASP's HSE06 repeated 172 sums of the two relaxation energies to 0.3% of their mean in the wider gaps, and to 0.5% in the narrower. In one more it ended in another electronic state, and was 55% higher. A barrier that rests on an extended curve is rough. Searching 47 defects again, with three times the random moves, found a state that was over 0.1 eV lower at 5 of their 154 stable charges (3%), all in oxides.", "definitions": "Q is the mass-weighted distance along the straight line from the higher charge's minimum (x = 0) to the lower's (x = 1). A charge's relaxation energy is its energy at the other's structure above its own minimum. Its phonon energy is from the cell's curvature along Q about that minimum, and its Huang–Rhys factor counts the phonons in its relaxation. A barrier on the curves is the least classical energy at which the two states meet, with the carrier at its band's edge. Tunnelling or a crossing off the line can make a real activation energy far lower, and a repulsive centre's field adds to it. Marcus's is (released − λ)²/4λ, for the mean relaxation energy λ, where the two are within twofold. A capture is inverted if it releases more than the final charge's relaxation energy. Light's energies are vertical ones, between the level and that band's edge. They're given where they lie in the gap and both charges keep the carrier on the defect, and don't show that it glows. A width is at half height, for a Gaussian. It takes one vibration along the line for all those in the cell, and so is narrower than they would give wherever soft and stiff ones both take part. A cross-section is for direct capture by many phonons alone, into one final structure, and is the coefficient over √(3kT/m), with the density-of-states mass. It leaves out capture through excited or hydrogen-like states, other vibrations, Auger capture and light, so a real one can be far larger. The carrier is taken to be in its band, though many oxides trap holes by themselves. A host's atom between the sites, with an empty site beside it, has sometimes just swung aside by about 1 Å, with its bonds whole. A small v is a vacancy.", "notes_with_values_in_HSE06_unless_they_name_another_method": ["Some of these results are doubtful; see the notes after them."], "band_gap_eV": {"HSE06": 3.14, "DD-r²SCAN": 3.5, "HISS": 3.68, "r²SCAN": 2.61}, "level_above_valence_band_eV": {"HSE06": 0.4, "DD-r²SCAN": 0.52, "HISS": 0.46, "r²SCAN": 0.32}, "distance_between_the_minima_u½Å": {"HSE06": 0.75, "DD-r²SCAN": 0.73, "HISS": 0.82, "r²SCAN": 0.8}, "longest_move_of_an_atom_Å": {"HSE06": 0.06, "DD-r²SCAN": 0.06, "HISS": 0.06, "r²SCAN": 0.07}, "part_of_each_relaxation_energy_from_ions_beyond_the_cell_eV": 0.09, "states": [{"charge": 1, "net_spin_μB": 1, "structure_in_HSE06": "One Ni lies on a 4-fold site of Si, with 4 C at 1.92 to 1.93 Å.", "relaxation_energy_eV": {"HSE06": 0.27, "DD-r²SCAN": 0.27, "HISS": 0.29, "r²SCAN": 0.23}, "phonon_energy_meV": {"HSE06": 52, "DD-r²SCAN": 53, "HISS": 51, "r²SCAN": 44}, "Huang_Rhys_factor": {"HSE06": 4.2, "DD-r²SCAN": 4.1, "HISS": 4.7, "r²SCAN": 3.9}}, {"charge": 0, "net_spin_μB": 2, "structure_in_HSE06": "One Ni lies on a 4-fold site of Si, with 4 C at 1.94 to 1.97 Å.", "relaxation_energy_eV": {"HSE06": 0.29, "DD-r²SCAN": 0.29, "HISS": 0.33, "r²SCAN": 0.24}, "phonon_energy_meV": {"HSE06": 56, "DD-r²SCAN": 57, "HISS": 55, "r²SCAN": 49}, "Huang_Rhys_factor": {"HSE06": 4.4, "DD-r²SCAN": 4.3, "HISS": 5.1, "r²SCAN": 3.9}}], "electron_capture": {"reaction": "Ni_Si(+1) + e⁻ → Ni_Si(0)", "centre": "attractive", "energy_released_eV": {"HSE06": 2.74, "DD-r²SCAN": 2.98, "HISS": 3.23, "r²SCAN": 2.29}, "barrier_rests_on_an_extended_curve_in": "HSE06, DD-r²SCAN, HISS and r²SCAN", "barrier_on_the_curves_eV": {"HSE06": "over 2.5", "DD-r²SCAN": "over 2.5", "HISS": "over 2.5", "r²SCAN": "over 2.5"}, "Marcus's_barrier_eV": {"HSE06": "over 2.5", "DD-r²SCAN": "over 2.5", "HISS": "over 2.5", "r²SCAN": "over 2.5"}, "emitted_light_eV": {"HSE06": 2.44, "DD-r²SCAN": 2.69, "HISS": 2.9, "r²SCAN": 2.04}, "its_width_at_0_K_eV": {"HSE06": 0.35, "DD-r²SCAN": 0.36, "HISS": 0.37}, "absorbed_light_that_frees_the_carrier_eV": {"HSE06": 3.01, "DD-r²SCAN": 3.25, "HISS": 3.52, "r²SCAN": 2.51}, "doubts_on_the_cross_section": "In HSE06 the capture releases over three times its relaxation energy, where one vibration gives far too little, and other routes usually take over. The coupling along the line is very weak, as it is where symmetry forbids it, so other vibrations, or a band just past the edge, may carry the capture. An attractive centre often captures much faster through its hydrogen-like states.", "direct_multiphonon_cross_section_at_300_K_cm²": {"HSE06": "under 1e-24", "DD-r²SCAN": "under 1e-24", "HISS": "under 1e-24", "r²SCAN": "under 1e-24"}, "in_HSE06": {"coupling_eV_per_u½Å": 0.003, "coupling_taken_at": "Ni_Si(0)", "Sommerfeld_factor_at_300_K": 9.5}}, "hole_capture": {"reaction": "Ni_Si(0) + h⁺ → Ni_Si(+1)", "centre": "neutral", "energy_released_eV": {"HSE06": 0.4, "DD-r²SCAN": 0.52, "HISS": 0.46, "r²SCAN": 0.32}, "barrier_rests_on_an_extended_curve_in": "HSE06, DD-r²SCAN, HISS and r²SCAN", "barrier_on_the_curves_eV": {"HSE06": 0.02, "DD-r²SCAN": 0.07, "HISS": 0.03, "r²SCAN": 0.01}, "Marcus's_barrier_eV": {"HSE06": 0.01, "DD-r²SCAN": 0.05, "HISS": 0.02, "r²SCAN": 0.01}, "emitted_light_eV": {"HSE06": 0.13, "DD-r²SCAN": 0.25, "HISS": 0.16, "r²SCAN": 0.09}, "absorbed_light_that_frees_the_carrier_eV": {"HSE06": 0.7, "DD-r²SCAN": 0.81, "HISS": 0.78, "r²SCAN": 0.56}, "no_cross_section": "No usable electron–phonon coupling was obtained."}, "agreement_between_methods": {"the_level_lies": {"in the gap's lower half": "HSE06, DD-r²SCAN, HISS and r²SCAN"}, "the_lower_barrier_on_the_curves_is": {"the hole's": "HSE06, DD-r²SCAN, HISS and r²SCAN"}, "the_electron's_capture_is": {"inverted": "HSE06, DD-r²SCAN, HISS and r²SCAN"}, "the_hole's_capture_is": {"inverted": "HSE06, DD-r²SCAN, HISS and r²SCAN"}, "range_of_λ_among_the_hybrids_as_percent_of_its_mean": 10}, "atoms_in_HSE06": {"orbital_that_takes_the_carrier": "By Löwdin's projections at x = 0.5 and one k-point, which can make like atoms differ, it has 26% on C1 (mostly p), 23% on C2 (mostly p) and 18% on Ni1 (mostly d), and 6% on the half of the atoms that is furthest from the defect.", "bonds_and_near_distances_that_change_most_Å_from_+1_to_0": ["Si1–C1 1.915 → 1.858", "Si2–C2 1.915 → 1.859", "C3–Ni1 1.922 → 1.967", "Si3–C1 1.916 → 1.883", "C4–Ni1 1.932 → 1.961", "Si4–C3 1.916 → 1.891"], "columns": "atom | place at x = 0, in Å from the defect's middle | move to x = 1, in Å | moments at x = 0 and 1, in μB | Bader charges likewise", "nearest_atoms": ["Ni1 | 0.00 0.00 0.00 | 0.00 -0.03 -0.03 | 0.77 1.34 | 0.71 0.79", "C1 | 1.55 -0.90 -0.70 | 0.06 0.00 0.01 | -0.02 0.16 | -2.17 -2.43", "C2 | -1.55 -0.89 -0.70 | -0.06 0.01 0.00 | -0.03 0.13 | -2.17 -2.41", "C3 | 0.00 1.79 -0.70 | -0.01 0.03 0.01 | -0.02 -0.12 | -2.17 -2.22", "C4 | 0.00 0.00 1.93 | 0.00 0.01 0.00 | 0.20 0.17 | -2.37 -2.46", "Si1 | 3.08 0.02 -0.01 | 0.01 -0.03 -0.01 | 0.00 0.03 | 2.84 2.86", "Si2 | -3.08 0.03 -0.01 | -0.01 -0.02 -0.02 | 0.00 0.03 | 2.84 2.86", "Si3 | 1.52 -2.68 -0.01 | 0.02 0.02 -0.01 | 0.00 0.01 | 2.83 2.84", "Si4 | -1.56 2.66 -0.01 | 0.00 0.00 0.00 | 0.00 0.00 | 2.83 2.85"]}, "curves_in_HSE06": {"columns": "x | Q in u½Å | the cell's energy in eV above its own minimum, of Ni_Si(+1) | of Ni_Si(0). Brackets mark a point that the curve leaves out, as one charge's electrons are changing their state there or before it, and a dash one that wasn't obtained.", "points": ["-3.83 | -2.87 | 2.592 | –", "-2.79 | -2.10 | 1.395 | –", "-1.82 | -1.37 | 0.598 | –", "-0.88 | -0.66 | 0.140 | (0.549)", "0.00 | 0.00 | 0.000 | 0.205", "0.25 | 0.19 | 0.011 | 0.116", "0.50 | 0.38 | 0.045 | 0.052", "0.75 | 0.56 | 0.102 | 0.013", "1.00 | 0.75 | 0.181 | 0.000", "1.82 | 1.36 | (0.492) | 0.144", "2.66 | 2.00 | – | 0.609", "3.49 | 2.62 | – | 1.409", "4.36 | 3.27 | – | 2.610"]}, "host_crystal": {"primitive_cell_Å": ["3.0779 0.0000 0.0000", "-1.5390 2.6655 0.0000", "0.0000 0.0000 10.0772"], "supercell_matrix": [[0, 4, 0], [2, -1, -1], [-5, -2, 0]], "nearest_image_Å": 12.3, "means_over_directions_in_r²SCAN": {"optical_permittivity": 6.64, "static_permittivity": 10.0, "mean_longitudinal_optical_phonon_meV": 121}, "masses_of_one_band_and_valley_in_HSE06": {"electron": {"density_of_states": 0.35, "harmonic_mean": 0.34}, "hole": {"density_of_states": 1.6, "harmonic_mean": 0.68}}}, "notes_on_the_results": {"notes_with_values_in_HSE06_unless_they_name_another_method": ["In r²SCAN the carrier changes its orbital on the defect between the minima. The curves keep to one orbital, so barriers beyond that change are less sure."]}, "run_times": ["HSE06 relaxation and search for lower electronic states in our DFT code, 3 runs (160 atoms): 48 to 54 s each on one H100.", "HSE06 in our DFT code: both charges' relaxations, the points of both curves, and the searches for lower electronic states (160 atoms): 403 s on one H100.", "HSE06 relaxation of the perfect supercell, and band edges in the primitive cell, in our DFT code (160 atoms): 12 s on one H200.", "HSE06 electron–phonon couplings with the band edges in our DFT code (160 atoms): 84 s on one H100.", "DD-r²SCAN in our DFT code: both charges' relaxations, the points of both curves, and the searches for lower electronic states (160 atoms): 551 s on one H100.", "DD-r²SCAN relaxation of the perfect supercell, and band edges in the primitive cell, in our DFT code (160 atoms): 13 s on one H200.", "HISS in our DFT code: both charges' relaxations, the points of both curves, and the searches for lower electronic states (160 atoms): 492 s on one H100.", "HISS relaxation of the perfect supercell, and band edges in the primitive cell, in our DFT code (160 atoms): 33 s on one H200.", "r²SCAN in our DFT code: both charges' relaxations, the points of both curves, and the searches for lower electronic states (160 atoms): 1,545 s on 32 vCPUs (AMD EPYC 9755).", "r²SCAN relaxation of the perfect supercell, and band edges in the primitive cell, in our DFT code (160 atoms): 26 s on 32 vCPUs (AMD EPYC)."]}